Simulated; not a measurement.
{"material": "an amorphous solid of 28.7% BaO, 27.9% Bi₂O₃, 43.3% SiO₂ by moles", "nominal_atomic_percent": {"Ba": 8.78, "Bi": 17.08, "O": 60.89, "Si": 13.24}, "how_its_cells_were_made": "The learned potential PET-MAD-S 1.6 cooled 6 melts of about 98 atoms (starting temperature 4200 to 4400 K) at 92 to 96 K/ps, with its pressure corrected to DFT's, to 45% of their starting temperature, and then to 300 K in a few ps. VASP, in r²SCAN+rVV10 without spin, then relaxed each glass's atoms and volume at 0 K. Springs kept the hot anions from pairing. So fast a quench leaves more disorder than a real glass has, and the composition may really crystallise or unmix.", "cell": "Number 5 of 6. One cell's values scatter about the glass's.", "atoms_in_the_cell": {"Ba": 8, "Bi": 16, "O": 58, "Si": 13}, "structure": {"method": "A learned potential's quench, last relaxed in r²SCAN+rVV10 by our DFT code.", "cubic_cell_side_angstrom": 11.606, "positions_angstrom": {"Ba": [[10.58, 9.21, 6.61], [3.56, 9.11, 6.7], [0.65, 5.95, 3.91], [10.32, 1.95, 4.5], [4.14, 3.69, 2.42], [6.59, 6.95, 7.26], [7.36, 9.73, 4.17], [2.35, 1.08, 4.84]], "Bi": [[1.37, 8.73, 9.66], [8.63, 10.47, 0.54], [3.67, 0.45, 8.93], [8.95, 7.08, 1.6], [5.23, 9.36, 10.42], [3.74, 7.12, 0.83], [9.41, 0.89, 8.91], [8.05, 3.9, 8.33], [0.88, 5.18, 0.04], [1.07, 0.35, 0.76], [3.87, 5.48, 9.33], [6.65, 5.6, 10.94], [9.51, 3.0, 0.57], [0.53, 5.79, 7.85], [4.42, 11.15, 1.83], [6.56, 1.55, 10.92]], "O": [[4.55, 5.17, 11.56], [0.57, 1.86, 8.13], [4.34, 4.08, 6.86], [6.44, 2.55, 6.49], [5.95, 1.61, 2.09], [10.67, 6.55, 6.26], [8.49, 10.64, 8.64], [8.5, 2.51, 2.48], [11.3, 10.98, 8.57], [4.08, 11.1, 11.4], [1.16, 4.01, 9.62], [1.94, 5.13, 6.06], [6.8, 11.44, 6.57], [11.39, 10.53, 1.87], [8.68, 1.11, 11.32], [2.15, 11.35, 7.62], [9.09, 7.72, 11.19], [11.39, 1.94, 10.7], [0.06, 1.72, 2.04], [2.24, 6.06, 1.68], [7.28, 1.61, 8.98], [7.81, 8.79, 1.77], [9.98, 9.61, 4.04], [3.2, 10.31, 4.37], [10.07, 5.32, 11.23], [2.34, 6.87, 10.29], [11.37, 4.35, 1.89], [5.59, 7.87, 4.91], [8.21, 5.12, 6.48], [8.41, 6.02, 9.28], [6.77, 10.87, 11.24], [5.93, 9.72, 8.35], [5.04, 6.63, 2.52], [2.75, 0.75, 2.1], [1.58, 3.3, 3.55], [8.85, 1.52, 6.67], [4.24, 5.54, 4.72], [7.57, 3.58, 11.28], [7.42, 1.14, 4.43], [0.1, 0.24, 6.07], [7.96, 11.5, 2.29], [2.96, 9.31, 1.93], [3.09, 7.71, 4.07], [1.87, 3.32, 0.85], [10.46, 4.35, 7.51], [3.9, 6.54, 7.2], [7.89, 9.08, 6.67], [1.27, 8.18, 7.69], [10.8, 7.91, 2.14], [10.93, 7.08, 9.36], [3.37, 9.6, 9.32], [4.48, 2.53, 4.68], [6.13, 4.59, 9.12], [2.32, 1.59, 10.06], [0.93, 8.99, 3.74], [10.2, 4.43, 4.77], [4.03, 1.49, 7.04], [5.3, 7.03, 9.69]], "Si": [[7.4, 1.35, 2.76], [2.54, 9.16, 3.48], [4.59, 6.99, 4.03], [7.38, 1.28, 6.08], [11.11, 9.34, 2.94], [0.6, 0.29, 7.59], [0.87, 3.16, 2.14], [9.67, 6.53, 10.2], [0.94, 2.4, 9.65], [4.81, 2.64, 6.22], [9.84, 5.1, 6.17], [3.52, 5.32, 6.19], [7.3, 10.24, 7.62]]}}, "density": {"method": "The volume that VASP's r²SCAN+rVV10 gave after the learned potential's quench.", "known_error": "It was 4% from the measured density (root mean square) in 45 oxide glasses and dense films.", "g_per_cm3": 6.09}, "thermal_conductivity": {"method": "Calculated by the harmonic theory of Allen and Feldman, in r²SCAN+rVV10 without spin, by our plane-wave PAW DFT code. That relaxed the cell's atoms again at its volume, to 0.003 eV/Å, and found its force constants by perturbation theory, at 500 eV and Γ. They were interpolated to 4×4×4 wavevectors, with the long-ranged forces of the Born charges. A mode's diffusivity sums its couplings to the others by the heat flux, and we gave that sum's delta function a Gaussian's standard deviation of 1 meV, which is four spacings of the lower half of the modes. The modes have Bose–Einstein statistics, and the structure is frozen at every temperature. Anharmonicity, the long free paths of sound waves, any electrons' heat and a film's interfaces are left out.", "known_error": "It usually reads low, and it failed its check on films. For about 55 bulk oxide glasses at room temperature, it gave a median 0.8 of the measured value, and 0.65 to 1.1 for eight in ten. About a quarter of those were measured as diffusivities, which we multiplied by our own heat capacities. For 19 oxide and nitride films the median was 0.8 too, but that range was 0.5 to 1.6, and it predicted the changes between one laboratory's films no better than assuming none. In–Zn and In–Ga–Zn oxides read 0.45 to 0.75, and no oxide of Hf or Zr could be checked. Other temperatures are nearly unchecked, and the cold values can be much lower still, as Si₃N₄'s was at 100 K.", "at_300_k_w_per_m_k": 0.473, "along_x_y_and_z_at_300_k_w_per_m_k": [0.473, 0.468, 0.477], "by_temperature_w_per_m_k": {"100 K": 0.287, "150 K": 0.362, "200 K": 0.412, "250 K": 0.447, "300 K": 0.473, "400 K": 0.505, "500 K": 0.525, "600 K": 0.537}}, "dielectric_response": {"method": "Perturbation theory in r²SCAN+rVV10 by our DFT code, on a shifted 2×2×2 mesh, with the ions' part from the harmonic modes at Γ. One soft mode can dominate that part in a cell.", "known_error": "These weren't themselves checked against measurements. In 356 oxide cells both constants were a median 2% above those of a method in VASP, whose static constant erred by about 25% against measured oxides. That one was 1.6 to 1.8 times too high for five of nine films with much La or Zr, and only 0.4 to 0.6 of the four highest measured constants, those of Nb₂O₅, SrTa₂O₆, LaLuO₃ and a bismuth borate.", "electronic_dielectric_constant": 3.76, "static_dielectric_constant": 17.8, "mean_born_charges_e": {"Ba": 2.81, "Bi": 3.71, "O": -2.15, "Si": 3.29}}, "run_times": ["r²SCAN+rVV10 relaxation, perturbation theory with a field and Allen–Feldman sums in our DFT code (95 atoms): 551 s on 16 vCPUs (AMD EPYC)."]}